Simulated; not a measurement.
{"formula": "Ti2O3", "space_group": "R-3c", "property": "relaxed structure and ground state", "method": {"name": "vdW-DF2", "program": "VASP 6.6.1", "in_general": "The crystal is relaxed with density functional theory in VASP, a plane-wave PAW code, using vdW-DF2, a nonlocal van der Waals functional, with spin. DFT starts from a learned potential's guess (PET-MAD or PET-OMat) where that lies near the starting structure, and from the starting structure too where the guess goes far. A few collinear magnetic orders are tried wherever a moment survives, and the relaxation keeps the starting symmetry unless such an order lowers it. All this is at 0 K, for perfectly ordered crystals, without zero-point energy, spin–orbit coupling or a Hubbard U. VASP gives the energies, forces and stresses, and our own optimiser moves the atoms and the cell, with the stress corrected for the finite cutoff."}, "values": {"volume_Å3_per_atom": 11.02, "density_g_per_cm3": 4.33, "formation_energy_eV_per_atom": -3.203, "band_gap_eV": 0.0, "magnetic_order": "none"}, "structure": {"cell": {"a": 5.199, "c": 14.125}, "sites": [["Ti", "12c", 0, 0, 0.1539], ["O", "18e", 0.3132, 0, 0.25]], "relaxed_in": "vdW-DF2", "starting_structure": "a measured one from the Crystallography Open Database", "before_relaxation": {"space_group": "R-3c", "cell": {"a": 5.149, "c": 13.642}, "sites": [["Ti", "12c", 0, 0, 0.155], ["O", "18e", 0.317, 0, 0.25]]}}, "measured": ["Measured at an unlisted temperature: a = 5.149 Å and c = 13.642 Å (Zeitschrift für Kristallographie 117, 235, 1962; COD 9008082). The relaxed volume is 5.6% larger. In the measured cell, the relaxed fractional coordinates put every atom within 0.02 Å of its measured place."], "notes_on_the_results": {"notes": ["Relaxed Ti₂O₃: space group R-3c, 10 atoms in the primitive cell, 11.02 Å³ per atom, 4.33 g/cm³", "Neighbours: Ti has 6 O (3 at 2.05 and 3 at 2.12 Å) [TiO₆ octahedron, angles 83 to 98°]. O has 4 Ti (2 at 2.05 and 2 at 2.12 Å). The shortest Ti–Ti distance is 2.72 Å.", "Formation energy: −3.203 eV per atom, from hcp Ti (space group P6_3/mmc) and O₂ molecules.", "Magnetism: no moments. No lower state came from starting with parallel or opposed spins.", "Band gap (vdW-DF2): none, so it is a metal. The density of states at the Fermi level, averaged over about 0.1 eV, is 0.40 per eV per atom."]}, "run_times": {"this_calculation": ["VASP, vdW-DF2 single point, 8 runs (10 atoms): from 37 s (50 k-points, spin-polarised, light settings) to 2.3 min (432 k-points) on 16 vCPUs, summing to 8.8 min.", "VASP, vdW-DF2 single point, 2 runs (20 atoms, 64 k-points, spin-polarised, light settings): 2.4 to 3.0 min each on 32 vCPUs.", "The learned potential PET-OMat, finite-difference Hessian to precondition DFT's relaxation, 2 runs (10 atoms): 12 to 13 s each on 4 vCPUs.", "VASP, vdW-DF2 relaxation, 2 runs (10 atoms): 2.7 min (6×6×6 k-mesh, 4 steps) and 3.7 min (432 k-points, 3 steps) on 16 vCPUs.", "VASP, vdW-DF2 single point with band energies (10 atoms, 432 k-points, bands at 111 k-points): 2.5 min on 16 vCPUs (AMD EPYC).", "Together these used 7.6 vCPU-hours."]}}